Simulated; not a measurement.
{"formula": "InTeSe", "space_group": "P2_1/c", "property": "orbital make-up of the electronic states", "method": {"name": "r²SCAN+rVV10, with Löwdin's projections of the states", "program": "our DFT code", "known_error": "In our tests on 61 crystals, our DFT code and VASP agreed within 0.05 eV on a centre and 1 point on a share nine times in ten, but another choice of orbitals often changes a share by 10 to 60% of itself, and typically moves a centre by 0.1 eV, or by 0.3 for an early metal's d and 0.7 for a metal's p."}, "notes": ["Our DFT code projects the states on free atoms' orbitals, made orthogonal by Löwdin's method, and our own script averages over energy, so counts and shares are approximate.", "A shell's centre is the mean energy of the middle 80% of its filled states, over all its element's atoms, and its marks are the means around their 10% and 90% points. Its count includes its share of the bonds, so a formally empty shell has one too.", "Energies are from the valence-band top, and states are counted down to −17 eV. A shell may have gaps between its marks, so its centre is a mean and needn't be a level. Weight in a distant band can pull a mark far out, and the centre too.", "The shares of the highest filled and the lowest empty state are means over any states that are degenerate with them. Those within 0.3 eV can differ, since a flatter band nearby can outweigh that state.", "The rest of the states lies in shells that aren't named, such as most elements' outer s, or in no orbital, as between the atoms.", "These states are calculated without spin–orbit coupling, which would split In 5p, Se 4p and Te 5p.", "The remaining notes are on the crystal's structure and ground state.", "Without spin–orbit coupling, a narrow gap in r²SCAN+rVV10 of a compound of Sb, Te, Hg or Tl can be too wide as well as too narrow."], "values": {"filled_shells": {"In 5s": {"electrons_per_atom": 1.1, "centre_eV": -6.01, "lower_mark_eV": -11.4, "upper_mark_eV": -3.2}, "In 5p": {"electrons_per_atom": 1.6, "centre_eV": null, "lower_mark_eV": null, "upper_mark_eV": -1.6}, "Te 5s": {"electrons_per_atom": 1.8, "centre_eV": -10.67, "lower_mark_eV": -11.5, "upper_mark_eV": -6.5}, "Te 5p": {"electrons_per_atom": 4.3, "centre_eV": -2.16, "lower_mark_eV": -4.9, "upper_mark_eV": -0.4}, "Se 4p": {"electrons_per_atom": 4.3, "centre_eV": -3.38, "lower_mark_eV": -6.0, "upper_mark_eV": -1.3}}, "shares_within_0.3_eV_of_the_valence_band_top_percent": {"Te 5p": 71, "Se 4p": 18, "In 5p": 4, "In 5s": 2, "Te 5s": 1, "the rest": 4}, "shares_within_0.3_eV_of_the_conduction_band_bottom_percent": {"Se 4p": 37, "In 5s": 25, "Te 5p": 21, "In 5p": 8, "Te 5s": 3, "the rest": 6}, "shares_of_the_highest_filled_state_percent": {"Te 5p": 74, "Se 4p": 16, "In 5p": 3, "In 5s": 2, "Te 5s": 1, "the rest": 4}, "shares_of_the_lowest_empty_state_percent": {"Se 4p": 43, "In 5s": 21, "Te 5p": 18, "In 5p": 6, "Te 5s": 6, "the rest": 6}}, "structure": {"cell": {"a": 8.142, "b": 6.38, "c": 7.414, "beta": 107.22}, "sites": [["In", "4e", 0.1875, 0.159, 0.3659], ["Te", "4e", 0.357, 0.0284, 0.7305], ["Se", "4e", 0.0991, 0.6417, 0.6013]], "relaxed_in": "r²SCAN+rVV10", "starting_structure": "a calculated one from the Alexandria database"}, "ground_state": {"method": "r²SCAN+rVV10", "program": "our DFT code", "energy_above_hull_meV_per_atom": 105, "magnetic_order": "none"}, "notes_on_the_results": {"notes": ["Part of In 5p lies far down, among the s bands, which pull its lower mark down to −12.9 eV, and can pull its centre too, which comes out at −5.12 eV, so neither is given as a value."]}, "run_times": {"this_property": ["Our DFT code, r²SCAN+rVV10 single point with density of states (12 atoms, 4×4×4 k-mesh, 504-point k-mesh for the density of states): 33 s on 16 vCPUs (AMD EPYC)."]}}